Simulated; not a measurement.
{"material": "amorphous SiO₂/largely crystalline HfO₂ with an oxide layer of 75% Ta and 25% Pr", "family": "dipole layers between amorphous silica and largely crystalline hafnia", "design": {"dopant": "Pr", "codopant": "Ta", "share": 75}, "added_cations_1e14_per_cm2": {"Pr": 1.81, "Ta": 5.44}, "method": "Learned potentials made this structure. NEP89 quenched the two films, and PET-MAD relaxed them, and then, with every mass set to 25 u, melted the middle of the stack at 5000 K, held it at 3200 K for 4.5 ps, cooled it to 1400 K in 9 ps and then to 100 K, and relaxed it. r²SCAN in our DFT code at 500 eV (PAW, Γ point, dipole correction) then relaxed it for up to 12 steps, towards 0.12 eV/Å. Atoms tagged 0 stayed where the potentials put them, and those tagged 2 moved as one body. The undoped stacks' and crystalline oxides' values were calculated beforehand in our DFT code, with the same PAW files. A threshold shift is the vacuum step of a blank, which is the same stack with a layer of HfO₂, less this stack's. The learned potential is poor for open 4f shells, so it melted La in place of Pr, and only the DFT relaxation tells the two apart. There Pr is trivalent, with its 4f electrons held in the core, so their levels are left out of the gap.", "check_against_measurements": "This method missed its check: for six elements, differences between mean shifts were 0.32 V off, where 0.25 was allowed and predicting no change gives 0.44. That supports a large change's direction, and not its size. The other quantities are unchecked. No measured shift was compared for Pr.", "limits": "There is no silicon channel, gate metal or fixed charge, and the layer was put at the interface by hand. The potentials have no explicit long-range electrostatics. PET-MAD's energies favour large dipoles more than r²SCAN's do, so it probably exaggerates differences between layers. The slab's free faces can set its gap. The melt's height is fixed by an assumed volume for each oxide, which the added thickness mostly repeats.", "note": "This is one small glass. Its step scatters from glass to glass by 0.6 to 1.2 V, depending on the layer, so only the mean of many is a prediction. A state's shares are as our DFT code divides it among the atoms, and another division would give other shares.", "caution": "Some of these results are doubtful; see the notes after them.", "zero_of_the_shifts": "The blank only adds HfO₂ to HfO₂, which should shift nothing, yet its vacuum step lies 0.26 ± 0.05 V from that of the stack with no layer, for an unknown cause. So the zero of these shifts is unsure by about that much, and those from the blank were mostly more negative than the measured ones. This layer's mean shift is negative from the blank and positive from the stack with no layer, so the calculation doesn't show which way it moves a threshold.", "threshold_shift_of_all_cells_V": {"mean": -0.26, "standard_error": 0.074, "cells": 127, "mean_from_the_stack_with_no_layer": 0.009}, "r2SCAN": {"vacuum_step_hafnia_less_silica_eV": -1.526, "slab_gap_eV": 3.603, "highest_filled_state_shares": {"O": 0.95, "Si": 0.03, "Hf": 0.0, "Ta": 0.0, "Pr": 0.02}, "lowest_empty_state_shares": {"O": 0.35, "Si": 0.0, "Hf": 0.06, "Ta": 0.58, "Pr": 0.01}, "threshold_shift_V": -0.176, "largest_force_left_eV_per_angstrom": 0.108, "dopants": {"Pr": {"effective_coordination_number": 4.7, "oxygen_bond_angstrom": 2.366, "share_of_its_oxygens_on_Si": 0.36, "share_of_its_oxygens_on_Hf": 0.27}, "Ta": {"effective_coordination_number": 4.85, "oxygen_bond_angstrom": 1.93, "share_of_its_oxygens_on_Si": 0.12, "share_of_its_oxygens_on_Hf": 0.62}}, "Si_O_Si_bridges": 45, "oxygens_on_one_Si": 6, "O_O_bonds": 0}, "structure_from_the_learned_potentials": {"cell_angstrom": [10.5, 10.5, 30.0], "elements": "O O O O O Si Si Si Si O Si Si O O O O O O O O Si Si O O Si Si O O O O Si O O Si Si O O Si O O Si Si Si Si O Si O O O O O O Si Si O O O Si O O O O O Si O O O O O Si O O Hf O Hf Hf Hf Hf O O O O O O O O O O O Hf O O O O O O O O O O O O O O Hf Hf Hf O O O O O Hf Hf Hf O O O O O Hf Hf Hf Hf Hf Hf O Hf O Hf Hf O O O O O Hf Hf O O Hf O O O O O Ta O O O O O O Pr Ta O Ta O O Ta Pr Ta O O O O O O Ta O", "tags": "01101001111001001110010101100011110000111111101110000111000000000011100122111121112121122122212112121221121221212121121212212222112211112122211211111111111111111111111111", "positions_angstrom": [[1.5, 6.109, 8.762], [0.693, 0.908, 11.884], [10.14, 9.006, 12.346], [9.453, 1.032, 5.435], [10.348, 7.578, 10.191], [4.208, 8.184, 6.44], [9.647, 2.476, 6.23], [9.935, 7.507, 11.743], [6.029, 4.622, 14.143], [4.239, 9.532, 10.995], [8.125, 4.422, 9.634], [3.072, 6.487, 8.628], [7.533, 4.379, 8.131], [10.353, 4.354, 14.12], [8.498, 3.562, 5.816], [2.8, 2.696, 7.754], [2.128, 1.72, 9.959], [2.297, 4.671, 13.316], [5.786, 7.412, 11.508], [9.347, 2.106, 7.793], [7.524, 4.675, 6.545], [0.734, 4.717, 12.787], [7.769, 8.031, 7.873], [4.752, 4.074, 13.233], [6.704, 9.218, 7.903], [10.47, 6.48, 9.015], [6.835, 5.587, 13.12], [3.265, 4.152, 5.67], [8.193, 6.123, 6.16], [9.105, 8.671, 5.633], [1.6, 2.143, 11.422], [4.56, 5.049, 18.651], [9.008, 0.572, 9.937], [7.935, 1.388, 10.88], [9.963, 10.041, 5.946], [0.976, 9.902, 5.427], [5.645, 8.907, 6.718], [2.952, 1.328, 8.618], [5.364, 5.518, 15.315], [2.918, 2.313, 12.348], [7.001, 6.399, 11.751], [4.231, 7.88, 11.3], [9.995, 0.12, 12.587], [3.336, 3.368, 13.494], [9.594, 5.156, 9.436], [2.338, 2.895, 6.197], [8.575, 0.903, 12.312], [3.614, 6.912, 10.114], [7.172, 5.391, 10.497], [3.351, 7.867, 7.793], [0.69, 3.065, 6.065], [9.98, 10.101, 7.568], [4.397, 5.188, 6.308], [5.246, 10.397, 10.054], [5.982, 9.162, 9.319], [6.953, 3.39, 14.572], [5.934, 4.643, 6.105], [2.359, 10.478, 6.042], [3.961, 5.355, 7.876], [3.424, 9.337, 5.62], [2.252, 0.192, 7.674], [2.692, 1.472, 5.447], [4.458, 0.77, 8.882], [8.807, 7.499, 6.766], [10.143, 7.243, 7.63], [4.354, 6.725, 5.693], [8.374, 7.231, 11.926], [0.722, 3.548, 11.628], [8.091, 2.961, 10.417], [9.003, 0.622, 8.35], [7.481, 0.161, 7.92], [3.436, 7.653, 12.663], [3.932, 5.071, 24.145], [5.082, 3.32, 24.569], [7.736, 8.505, 20.335], [2.287, 9.011, 17.085], [0.23, 6.588, 19.348], [0.088, 0.015, 19.262], [10.332, 3.329, 24.573], [1.387, 10.351, 20.852], [7.061, 3.676, 18.547], [3.926, 1.624, 18.589], [2.64, 3.327, 24.52], [10.093, 6.429, 17.375], [5.403, 5.071, 22.755], [1.448, 3.261, 20.887], [3.986, 3.416, 20.422], [5.402, 8.572, 22.753], [10.329, 10.328, 24.568], [5.194, 0.009, 19.252], [7.887, 10.327, 24.519], [7.929, 8.576, 22.561], [5.403, 1.574, 22.75], [5.89, 1.809, 19.903], [2.638, 10.324, 24.516], [9.114, 10.071, 20.48], [10.449, 3.439, 17.023], [2.682, 1.579, 22.561], [1.678, 5.572, 15.849], [2.68, 8.578, 22.556], [9.632, 4.732, 19.631], [5.08, 10.323, 24.566], [5.077, 6.821, 24.568], [3.622, 7.485, 16.881], [5.093, 6.998, 18.177], [1.268, 10.329, 23.043], [2.842, 1.654, 20.437], [7.931, 5.075, 22.564], [10.328, 6.825, 24.569], [6.674, 6.777, 20.941], [7.886, 6.83, 24.519], [6.065, 8.626, 19.004], [6.521, 3.323, 23.044], [7.811, 1.438, 20.446], [1.271, 3.33, 23.045], [1.655, 5.065, 18.947], [9.152, 7.028, 20.412], [7.932, 1.578, 22.562], [3.922, 10.408, 20.837], [7.89, 3.327, 24.52], [3.063, 5.227, 20.369], [3.93, 8.572, 24.142], [9.18, 8.576, 24.147], [7.782, 5.162, 20.289], [6.517, 6.823, 23.044], [9.184, 5.075, 24.148], [2.636, 6.828, 24.512], [3.936, 1.573, 24.144], [7.274, 3.387, 21.036], [0.436, 3.298, 19.081], [6.519, 10.324, 23.043], [0.152, 8.578, 22.757], [5.407, 2.665, 16.855], [7.137, 6.174, 18.396], [6.638, 10.221, 20.945], [8.297, 0.122, 16.0], [9.184, 1.578, 24.148], [2.714, 8.698, 20.434], [0.154, 1.582, 22.757], [2.681, 5.073, 22.559], [1.266, 6.827, 23.04], [3.927, 7.067, 19.955], [7.416, 0.424, 18.541], [0.152, 5.077, 22.755], [8.446, 5.202, 15.963], [10.258, 0.22, 14.193], [5.226, 3.204, 18.706], [1.575, 6.809, 20.917], [8.517, 8.507, 18.147], [3.478, 9.401, 18.671], [2.924, 10.493, 16.04], [1.129, 8.41, 15.454], [0.313, 6.241, 12.375], [7.786, 2.677, 16.391], [10.09, 9.478, 15.575], [5.432, 10.421, 17.058], [8.144, 6.815, 16.896], [6.481, 7.841, 16.568], [0.278, 10.166, 17.2], [0.008, 4.952, 15.95], [3.442, 6.599, 14.608], [4.299, 1.307, 15.846], [5.32, 0.845, 14.528], [9.495, 1.88, 19.37], [1.45, 1.527, 18.928], [3.236, 2.71, 14.961], [1.107, 8.488, 18.958], [6.39, 0.871, 10.737], [7.178, 9.668, 17.145], [8.862, 8.047, 15.482]]}, "structure_after_r2SCAN": {"cell_angstrom": [10.5, 10.5, 30.0], "elements": "O O O O O Si Si Si Si O Si Si O O O O O O O O Si Si O O Si Si O O O O Si O O Si Si O O Si O O Si Si Si Si O Si O O O O O O Si Si O O O Si O O O O O Si O O O O O Si O O Hf O Hf Hf Hf Hf O O O O O O O O O O O Hf O O O O O O O O O O O O O O Hf Hf Hf O O O O O Hf Hf Hf O O O O O Hf Hf Hf Hf Hf Hf O Hf O Hf Hf O O O O O Hf Hf O O Hf O O O O O Ta O O O O O O Pr Ta O Ta O O Ta Pr Ta O O O O O O Ta O", "tags": "01101001111001001110010101100011110000111111101110000111000000000011100122111121112121122122212112121221121221212121121212212222112211112122211211111111111111111111111111", "positions_angstrom": [[1.5, 6.109, 8.762], [0.642, 0.944, 11.865], [10.099, 9.048, 12.347], [9.453, 1.032, 5.435], [10.325, 7.59, 10.19], [4.208, 8.184, 6.44], [9.647, 2.476, 6.23], [9.91, 7.542, 11.742], [5.954, 4.629, 14.106], [4.237, 9.518, 11.001], [8.125, 4.441, 9.631], [3.072, 6.487, 8.628], [7.533, 4.379, 8.131], [10.256, 4.448, 14.122], [8.498, 3.562, 5.816], [2.8, 2.696, 7.754], [2.118, 1.734, 9.961], [2.256, 4.722, 13.359], [5.764, 7.402, 11.537], [9.347, 2.106, 7.793], [7.524, 4.675, 6.545], [0.694, 4.765, 12.81], [7.769, 8.031, 7.873], [4.729, 4.031, 13.159], [6.704, 9.218, 7.903], [10.471, 6.487, 9.018], [6.84, 5.54, 13.101], [3.265, 4.152, 5.67], [8.193, 6.123, 6.16], [9.105, 8.671, 5.633], [1.559, 2.176, 11.411], [4.318, 5.222, 18.662], [8.994, 0.586, 9.937], [7.907, 1.408, 10.86], [9.963, 10.041, 5.946], [0.976, 9.902, 5.427], [5.645, 8.907, 6.718], [2.952, 1.328, 8.618], [5.225, 5.566, 15.211], [2.848, 2.336, 12.37], [6.988, 6.399, 11.759], [4.21, 7.867, 11.318], [9.946, 0.161, 12.574], [3.293, 3.406, 13.486], [9.599, 5.161, 9.437], [2.338, 2.895, 6.197], [8.524, 0.925, 12.295], [3.614, 6.904, 10.115], [7.178, 5.421, 10.484], [3.351, 7.867, 7.793], [0.69, 3.065, 6.065], [9.98, 10.101, 7.568], [4.397, 5.188, 6.308], [5.233, 10.385, 10.053], [5.982, 9.16, 9.318], [6.843, 3.421, 14.654], [5.934, 4.643, 6.105], [2.359, 10.478, 6.042], [3.961, 5.355, 7.876], [3.424, 9.337, 5.62], [2.252, 0.192, 7.674], [2.692, 1.472, 5.447], [4.458, 0.77, 8.882], [8.807, 7.499, 6.766], [10.143, 7.243, 7.63], [4.354, 6.725, 5.693], [8.355, 7.244, 11.95], [0.693, 3.592, 11.652], [8.082, 2.98, 10.405], [9.003, 0.622, 8.35], [7.481, 0.161, 7.92], [3.39, 7.652, 12.667], [3.692, 5.253, 24.188], [4.842, 3.502, 24.612], [7.506, 8.689, 20.391], [2.082, 9.14, 17.114], [-0.025, 6.772, 19.384], [-0.151, 0.202, 19.302], [10.092, 3.512, 24.616], [1.143, 10.527, 20.893], [6.812, 3.866, 18.625], [3.684, 1.764, 18.64], [2.4, 3.51, 24.563], [9.84, 6.589, 17.4], [5.163, 5.253, 22.798], [1.214, 3.471, 20.923], [3.74, 3.584, 20.438], [5.162, 8.755, 22.796], [10.089, 10.511, 24.611], [4.976, 0.171, 19.28], [7.647, 10.509, 24.562], [7.689, 8.759, 22.604], [5.164, 1.756, 22.794], [5.656, 1.988, 19.929], [2.398, 10.507, 24.559], [8.876, 10.274, 20.522], [10.18, 3.626, 17.052], [2.442, 1.762, 22.604], [1.475, 5.722, 15.87], [2.44, 8.76, 22.599], [9.387, 4.907, 19.668], [4.84, 10.506, 24.609], [4.837, 7.004, 24.611], [3.421, 7.623, 16.884], [4.852, 7.191, 18.257], [1.028, 10.512, 23.086], [2.606, 1.821, 20.477], [7.691, 5.258, 22.607], [10.088, 7.008, 24.612], [6.427, 6.953, 20.98], [7.646, 7.012, 24.562], [5.841, 8.791, 19.086], [6.281, 3.506, 23.087], [7.569, 1.628, 20.476], [1.031, 3.512, 23.088], [1.404, 5.253, 18.966], [8.91, 7.195, 20.47], [7.692, 1.761, 22.606], [3.679, 10.574, 20.861], [7.65, 3.509, 24.563], [2.797, 5.384, 20.404], [3.69, 8.755, 24.185], [8.941, 8.758, 24.19], [7.542, 5.341, 20.336], [6.277, 7.005, 23.087], [8.944, 5.258, 24.191], [2.396, 7.01, 24.555], [3.696, 1.755, 24.187], [7.038, 3.564, 21.087], [0.196, 3.488, 19.113], [6.279, 10.507, 23.086], [-0.088, 8.76, 22.8], [5.226, 2.741, 16.911], [6.91, 6.335, 18.44], [6.403, 10.414, 20.99], [8.128, 0.428, 16.099], [8.944, 1.761, 24.191], [2.468, 8.866, 20.472], [-0.086, 1.764, 22.8], [2.441, 5.255, 22.602], [1.026, 7.009, 23.083], [3.672, 7.221, 20.027], [7.171, 0.586, 18.569], [-0.088, 5.26, 22.798], [8.249, 5.426, 15.908], [10.161, 0.327, 14.185], [4.974, 3.363, 18.722], [1.313, 6.982, 20.955], [8.277, 8.686, 18.241], [3.277, 9.501, 18.705], [2.739, 10.596, 16.049], [0.826, 8.532, 15.563], [0.308, 6.298, 12.39], [7.628, 2.841, 16.576], [9.877, 9.71, 15.644], [5.235, 10.532, 17.103], [7.892, 6.965, 16.937], [6.219, 7.992, 16.655], [0.103, 10.402, 17.244], [-0.198, 5.118, 15.939], [3.316, 6.658, 14.662], [4.169, 1.35, 15.838], [5.139, 0.829, 14.514], [9.242, 2.069, 19.376], [1.208, 1.721, 18.985], [3.166, 2.801, 14.976], [0.871, 8.662, 18.99], [6.372, 0.876, 10.718], [7.016, 9.823, 17.15], [8.506, 8.397, 15.655]]}, "notes_on_the_results": {"known_limit": "Where our DFT code holds a lanthanide's 4f shell in the core, it uses pslibrary's PAW files with an added f projector. That projector was set by agreement with VASP, so a repeat in VASP isn't wholly independent. "}, "run_times": ["melt and quench of 2 cells with the learned potential PET-MAD, 64 runs (170 atoms): 3,091 to 5,997 s each on 4 vCPUs (AMD EPYC, Intel Xeon).", "r²SCAN relaxation in our DFT code, 128 runs (170 atoms): 136 to 836 s each on 16 vCPUs (AMD EPYC, Intel Xeon).", "HSE06 single point in our DFT code, 4 runs (170 atoms): 491 to 578 s each on 16 vCPUs (AMD EPYC)."]}